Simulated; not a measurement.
{"formula": "BaBiVO5", "space_group": "P-1", "property": "relaxed structure and formation energy", "method": {"name": "r²SCAN", "program": "dft", "known_error": "On oxides and halides in our tests, it missed measured formation enthalpies by 0.07 eV per atom and volumes by 1% on average. Its competing phases and elements may have used any of our builds. Put on one zero, their energies agreed within 0.13 meV per atom in nine of ten, but about one magnetic run in fifty ended in another state."}, "notes": ["A learned potential took the relaxation's first steps, and DFT finished it. No distortion of lower symmetry was looked for, except any that an order of spins or orbitals brings, so the crystal may be unstable against one.", "The values with spin–orbit coupling rest on a further run, with no atom moved. All the others leave it out. In our tests on four compounds of Pb, formation energies lay 0.12 eV per atom below measured enthalpies on average without the coupling, and 0.03 below with it.", "The hull is built from a list of measured and predicted phases of these elements, in the same method. Most of those were relaxed by a learned potential and then loosely by DFT, which in a few left the potential's cell as it was.", "In our tests the cohesive energies of 22 transition metals missed by 0.4 eV per atom on average, and a compound carries its elements' errors in proportion.", "Without spin–orbit coupling, which lowers free atoms of Tl, Pb, Bi and Po, the cohesive energy is too high.", "A label such as O1 counts that element's sites, in the structure's order.", "The formation energy is relative to bcc Ba, rhombohedral Bi, bcc V and O₂ molecules.", "Our list of phases has no other structure of this formula, so none was compared.", "With spin–orbit coupling a gap in r²SCAN is usually too narrow, so it needn't be nearer the real one than the gap without."], "values": {"formation_energy_eV_per_atom": -2.515, "energy_above_hull_meV_per_atom": 0, "cohesive_energy_eV_per_atom": 5.41, "band_gap_eV": 3.29, "gap_is_direct": false, "least_direct_gap_eV": 3.46, "density_g_per_cm3": 5.74, "volume_Å3_per_atom": 17.27, "magnetic_order": "none", "formation_energy_with_spin_orbit_eV_per_atom": -2.46, "band_gap_with_spin_orbit_eV": 3.18, "least_direct_gap_with_spin_orbit_eV": 3.33, "dimensions_of_bonding": 3, "is_polar": false, "nearest_neighbours_Å": {"V–O": 1.68, "Bi–O": 2.09, "Ba–O": 2.69}, "neighbours": {"Ba": "8 O at 2.69 to 2.88 Å [1 more O at 3.56 Å]", "Bi": "5 O at 2.09 to 2.41 Å", "V": "4 O (1 at 1.68, 1 at 1.71 and 2 at 1.73 Å) [VO₄ tetrahedron, angles 106 to 113°]", "O1 and O4": "1 V at 1.71 to 1.73 Å, 1 Bi at 2.33 to 2.38 Å (V–O–Bi 119 to 147°) and 1 Ba at 2.73 to 2.81 Å", "O2": "1 V at 1.68 Å and 2 Ba at 2.69 and 2.77 Å", "O3": "2 Bi at 2.09 and 2.25 Å (104° apart) and 2 Ba at 2.72 and 2.81 Å", "O5": "1 V at 1.73 Å, 1 Bi at 2.41 Å (V–O–Bi 130°) and 2 Ba at 2.87 and 2.88 Å"}, "shortest_distances_of_other_pairs_Å": {"Bi–Bi": 3.42, "Ba–V": 3.47, "Bi–V": 3.55, "Ba–Bi": 3.95}, "lowest_mixture_of_other_formulas": [{"formula": "Ba3V2O8", "space_group": "R-3m", "share_of_atoms": 0.371, "formation_energy_eV_per_atom": -3.145, "structure_is_from": "the Materials Project"}, {"formula": "Ba2BiV3O11", "space_group": "P2_1/c", "share_of_atoms": 0.336, "formation_energy_eV_per_atom": -2.733, "structure_is_from": "the Materials Project"}, {"formula": "Bi24V2O41", "space_group": "P222", "share_of_atoms": 0.294, "formation_energy_eV_per_atom": -1.446, "structure_is_from": "the Materials Project"}], "energy_above_that_mixture_meV_per_atom": -8}, "structure": {"cell": {"a": 6.182, "b": 7.26, "c": 7.247, "alpha": 106.83, "beta": 101.57, "gamma": 109.85}, "sites": [["Ba", "2i", 0.1899, 0.3349, 0.1258], ["Bi", "2i", 0.3939, 0.9572, 0.7473], ["V", "2i", 0.1756, 0.3571, 0.652], ["O", "2i", 0.0369, 0.1827, 0.4018], ["O", "2i", 0.0339, 0.6413, 0.2328], ["O", "2i", 0.2737, 0.9685, 0.9989], ["O", "2i", 0.3432, 0.6066, 0.6607], ["O", "2i", 0.3814, 0.2949, 0.7927]], "relaxed_in": "r²SCAN", "before_relaxation": {"source": "a guess, made by putting other elements into another crystal's structure, and relaxing or resizing it with learned potentials", "space_group": "P-1", "cell": {"a": 6.197, "b": 7.225, "c": 7.285, "alpha": 105.35, "beta": 102.67, "gamma": 110.06}, "sites": [["Ba", "2i", 0.1906, 0.3334, 0.1234], ["Bi", "2i", 0.3928, 0.9621, 0.7486], ["V", "2i", 0.1741, 0.3621, 0.6525], ["O", "2i", 0.0391, 0.1868, 0.4042], ["O", "2i", 0.0385, 0.6387, 0.236], ["O", "2i", 0.2723, 0.9669, 0.9985], ["O", "2i", 0.3465, 0.6128, 0.661], ["O", "2i", 0.3801, 0.2987, 0.798]]}}, "notes_on_the_results": {"notes": ["Through its 8 O, Ba shares edges with 3 Ba, 3 Bi and 2 V, and corners with 2 Bi and 2 V. Through its 5 O, Bi shares edges with 3 Ba and 1 Bi, and corners with 2 Ba and 3 V. Through its 4 O, V shares edges with 2 Ba, and corners with 2 Ba and 3 Bi.", "By learned potentials' estimate, a mixture with Bi₃VO₇ (from OQMD, space group P-1), which is large and not calculated here, lies about 3 meV per atom below the lowest calculated mixture of competing phases. The estimate rests on a structure that a learned potential relaxed, and DFT didn't.", "The relaxed crystal is itself among the listed phases, one built by analogy with a form of SrBiVO₅.", "No moments survive from a start with parallel spins.", "The band gap is indirect, from the zone-boundary point k = (0.5, 0, 0) to a point near k = (−0.31, 0.28, 0.16). The least direct gap lies at a point near k = (−0.38, 0.2, 0.07). Here k is in the reciprocal axes of the conventional cell.", "Without spin–orbit coupling, a wide gap in r²SCAN of an oxide of Bi is typically within about 10% of the measured edge of absorption."]}, "run_times": {"relaxation_and_ground_state": ["The learned potential PET-OMat, first guess at the structure, which DFT may not use (16 atoms): 12 s on 4 vCPUs (AMD EPYC).", "r²SCAN single point, 2 runs (16 atoms): 9 s (36 k-points, spin-polarised) and 14 s (150 k-points) on 16 vCPUs (AMD EPYC).", "r²SCAN single point (16 atoms, 36 k-points): 12 s on 4 vCPUs (AMD EPYC).", "r²SCAN relaxation (16 atoms, 36 k-points, 8 steps): 10 s on 16 vCPUs (AMD EPYC).", "r²SCAN single point with band energies, 3 runs (16 atoms, 36 k-points): from 8 s (bands at 30 k-points) to 13 s (bands at 60 k-points) on 16 vCPUs (AMD EPYC), summing to 33 s.", "r²SCAN+SOC single point with band energies, 2 runs (16 atoms, 36 k-points): 18 s (bands at 16 k-points) and 23 s (with a search for the band edges over many further k-points) on 16 vCPUs (AMD EPYC).", "Together these used 30 vCPU-minutes."]}}